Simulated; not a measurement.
{"formula": "K2CePaSe4", "space_group": "P2/m", "property": "electric field gradients and quadrupole couplings", "method": {"name": "r²SCAN+rVV10", "program": "dft", "known_error": "In our tests on 74 crystals, none a known magnet or with a U, 83 quadrupole couplings lay typically 10% from the measured ones, but small ones can be far off, and in four salts with nearly degenerate d orbitals Fe's Mössbauer splittings were mostly 1.6 to 3 times too large."}, "notes": ["The gradients are for atoms at rest. Vzz is the tensor's principal value of largest size. A coupling is the size of eQVzz/h, for the isotope's tabulated quadrupole moment Q (Stone, IAEA, INDC(NDS)-0833, 2021). A site's number counts its element's sites in the structure's order.", "Spin–orbit coupling is left out, which can move the gradients at and beside Ce and Pa. In our tests it moved some heavy elements' by next to nothing, and Bi's in Bi₂Se₃ by over half.", "The gradients are those of the magnetic state, whose order, uneven filling of the orbitals or slight distortion can give a site a gradient or an asymmetry that the structure's symmetry forbids. Where it makes a site's atoms differ, the largest is given. An NQR line leaves out the hyperfine field of that order, which would split it.", "The remaining notes are on the crystal's structure and ground state.", "Few compounds of Pa have been made, so a missing competing phase is likelier than usual.", "r²SCAN leaves the 4f electron of trivalent Ce at the Fermi level, which can make an insulator a metal. A partly filled 4f shell has several states in r²SCAN, and a calculation can end in one that is up to 0.1 eV per atom above the lowest.", "A partly filled 5f shell has several states in r²SCAN, and a calculation can end in one that is up to 0.1 eV per atom above the lowest, with another gap and another ranking of the magnetic orders.", "r²SCAN puts the filled 5f levels of protactinium too high and the empty ones too low, which can close a gap, and then makes its magnetic order unreliable.", "r²SCAN+rVV10 can give a metal moments that are too large, or that the real one lacks, and can choose the wrong order."], "caution": "Some of these results are doubtful; see the notes after them.", "values": {"sites": {"K1": {"Vzz_1e21_V_per_m2": -1.07, "asymmetry": 0.13, "Vzz_axis": "at 47° to its shortest bond (to Se)", "isotope": "39K", "quadrupole_coupling_size_MHz": 1.55, "highest_NQR_line_MHz": 0.779}, "K2": {"Vzz_1e21_V_per_m2": -1.2, "asymmetry": 0.17, "Vzz_axis": "at 48° to its shortest bond (to Se)", "isotope": "39K", "quadrupole_coupling_size_MHz": 1.75, "highest_NQR_line_MHz": 0.878}, "Ce": {"Vzz_1e21_V_per_m2": null}, "Pa": {"Vzz_1e21_V_per_m2": null}, "Se1": {"Vzz_1e21_V_per_m2": null}, "Se2": {"Vzz_1e21_V_per_m2": null}}}, "structure": {"cell": {"a": 7.476, "b": 4.283, "c": 7.983, "beta": 108.07}, "sites": [["K", "1a", 0, 0, 0], ["K", "1e", 0.5, 0.5, 0], ["Ce", "1f", 0, 0.5, 0.5], ["Pa", "1g", 0.5, 0, 0.5], ["Se", "2m", 0.2453, 0, 0.716], ["Se", "2n", 0.268, 0.5, 0.2858]], "relaxed_in": "r²SCAN+rVV10", "starting_structure": "a calculated one from the Alexandria database"}, "ground_state": {"method": "r²SCAN+rVV10", "program": "dft", "energy_above_hull_meV_per_atom": 27, "magnetic_order": "ferromagnetic", "kind_of_order_is_decided_in_this_method": false}, "notes_on_the_results": {"notes": ["In 10²¹ V/m², Vzz comes out as +2.96 (asymmetry 0.02) at Ce and +10.7 (asymmetry 0.24) at Pa. That isn't given as a value, since the f shell may be partly filled, and this calculation can't be relied on for which of its orbitals are filled.", "In 10²¹ V/m², Vzz comes out as −1.16 (asymmetry 0.86) at Se1 and −0.52 (asymmetry 0.25) at Se2. That isn't given as a value, since it changes much with the k-points.", "Where the asymmetry is near 1, Vzz's sign and axis say little.", "The remaining notes are on the crystal's structure and ground state.", "The ground state's moments on protactinium are the spins alone, without the orbital moments that spin–orbit coupling brings. The real moments on protactinium, and their order, may be quite different, or they may vanish.", "The magnetic order is undecided, since the lowest states are too close to rank with confidence.", "Spin–orbit coupling takes the ground state's density of states at the Fermi level from 0.36 to 0.44 per eV per atom."]}, "run_times": {"this_property": ["r²SCAN+rVV10 single point with electric field gradients, 2 runs (8 atoms, spin-polarised): 9.0 min (784 k-points) and 16 min (1,728 k-points) on 16 vCPUs (Intel Xeon)."]}}